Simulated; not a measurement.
{"formula": "NbS2", "space_group": "R-3m", "property": "relaxed structure and formation energy", "method": {"name": "r²SCAN+rVV10", "program": "dft", "known_error": "On layered crystals in our tests, it missed measured formation enthalpies by 0.08 eV per atom and volumes by 1.9% on average. Its competing phases and elements may have used any of our builds. Put on one zero, their energies agreed within 0.13 meV per atom in nine of ten, but about one magnetic run in fifty ended in another state."}, "notes": ["A learned potential took the relaxation's first steps, and DFT finished it. No distortion of lower symmetry was looked for, except any that an order of spins or orbitals brings, so the crystal may be unstable against one.", "The hull is built from a list of measured and predicted phases of these elements, in the same method. Most of those were relaxed by a learned potential and then loosely by DFT, which in a few left the potential's cell as it was.", "In our tests the cohesive energies of 22 transition metals missed by 0.4 eV per atom on average, and a compound carries its elements' errors in proportion.", "The states at the Fermi level are averaged over about 0.1 eV.", "A crystal with this formula and space group has been made, but this one began from another, predicted structure, and needn't have the same arrangement of atoms.", "The formation energy is relative to bcc Nb and orthorhombic S₈."], "values": {"formation_energy_eV_per_atom": -1.153, "energy_above_hull_meV_per_atom": 72, "cohesive_energy_eV_per_atom": 5.46, "band_gap_eV": 0.0, "states_at_fermi_level_per_eV_per_atom": 0.63, "unenhanced_sommerfeld_coefficient_mJ_per_K2_per_mol_of_atoms": 1.48, "density_g_per_cm3": 4.08, "volume_Å3_per_atom": 21.29, "magnetic_order": "none", "dimensions_of_bonding": 2, "is_polar": false, "nearest_neighbours_Å": {"Nb–S": 2.48}, "neighbours": {"Nb": "6 S at 2.48 Å [NbS₆ octahedron, angles 86 to 94°]", "S": "3 Nb at 2.48 Å"}, "shortest_distances_of_other_pairs_Å": {"Nb–Nb": 3.37}, "lowest_mixture_of_other_formulas": [{"formula": "Nb25S48", "space_group": "Cm", "share_of_atoms": 0.901, "formation_energy_eV_per_atom": -1.252, "structure_is_from": "the Materials Project"}, {"formula": "NbS3", "space_group": "P2_1/m", "share_of_atoms": 0.099, "formation_energy_eV_per_atom": -0.973, "structure_is_from": "the Materials Project"}], "energy_above_that_mixture_meV_per_atom": 71}, "measured": ["Measured on NbS2 (phase not stated): Sommerfeld coefficient 3.57 mJ/(K²·mol of atoms).", "Measured on NbS2 (2H, P63/mmc): Sommerfeld coefficient 6 mJ/(K²·mol of atoms) (approximate value).", "Measured on NbS2 (2H, P63/mmc): band gap 0 eV (a metal, no gap).", "Measured on NbS2 (P63/mmc): band gap 0 eV (a metal, no gap).", "Measured on NbS2 (phase not stated): cohesive energy 5.68 eV per atom.", "Measured on NbS2 (phase not stated): density 4.4 g/cm³.", "Measured on NbS2 (rhombohedral, R3m): density 4.4 g/cm³ (298 K).", "Measured on NbS2 (phase not stated): formation enthalpy -356 kJ/mol (298.15 K).", "Measured on NbS2 (phase not stated): formation enthalpy -1.23 eV/atom (298.15 K)."], "structure": {"cell": {"a": 3.372, "c": 19.456}, "sites": [["Nb", "3a", 0, 0, 0], ["S", "6c", 0, 0, 0.4119]], "relaxed_in": "r²SCAN+rVV10", "before_relaxation": {"source": "a calculated one from the Alexandria database", "space_group": "R-3m", "cell": {"a": 3.386, "c": 20.859}, "sites": [["Nb", "3a", 0, 0, 0], ["S", "6c", 0, 0, 0.4075]]}}, "notes_on_the_results": {"notes": ["Through its 6 S, Nb shares edges with 6 Nb.", "The strongest bonds, judged by their lengths, form layers, and the shortest contact between those is S–S at 3.43 Å.", "The crystal lies 72 meV per atom above another structure of this formula, one from the Materials Project in space group P6_3/mmc. That structure has a formation energy of −1.225 eV per atom and 19.4 Å³ per atom, and is listed with 6 atoms in its primitive cell. On its own mesh of k-points, that structure's gap is zero in r²SCAN+rVV10 (a full calculation may find another magnetic order, and a gap that differs by about 1 eV). The Materials Project or the COD lists a sample in that space group.", "No lower state came from starting with parallel or opposed spins. The first, coarse run had moments, which died in the relaxation."]}, "run_times": {"relaxation_and_ground_state": ["The learned potential PET-MAD, first guess at the structure, which DFT may not use (3 atoms): 10 s on 4 vCPUs (AMD EPYC).", "r²SCAN+rVV10 single point, 7 runs: from 3 s (3 atoms, 784 k-points, light settings) to 7 s (3 atoms, 578 k-points, spin-polarised, light settings) on 4 vCPUs (Intel Xeon), summing to 35 s.", "r²SCAN+rVV10 single point, 2 runs (6 atoms, 392 k-points, spin-polarised, light settings): 4 to 10 s each on 16 vCPUs.", "r²SCAN+rVV10 relaxation, 2 runs (3 atoms, 578 k-points, spin-polarised, 7 steps): 14 to 15 s each on 4 vCPUs (Intel Xeon).", "r²SCAN+rVV10 relaxation (3 atoms, 3,200 k-points, 6 steps): 9 s on 16 vCPUs (Intel Xeon).", "r²SCAN+rVV10 single point with band energies (3 atoms, 722 k-points, bands at 319 k-points): 8 s on 4 vCPUs (Intel Xeon).", "Together these used 12 vCPU-minutes."]}}